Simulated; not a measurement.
{"formula": "Rh2CoGa", "space_group": "P4/mmm", "property": "band gap", "method": {"name": "HSE06, without phonons or spin–orbit coupling", "program": "dft", "known_error": "In our tests HSE06 closed several narrow gaps, of up to 0.3 eV, and an optical one of 0.75 eV. A zero can also be false where the real crystal has a lower symmetry."}, "notes": ["The remaining notes are on the crystal's structure and ground state.", "r²SCAN puts the magnetic metals Cr, Fe and Co too low in energy beside many of their compounds, so one that has been made can seem unstable, most of all where that element is among its competing phases.", "r²SCAN can give a metal moments that are too large, or that the real one lacks, and can choose the wrong order."], "values": {"band_gap_eV": 0.0}, "structure": {"cell": {"a": 2.94, "c": 6.092}, "sites": [["Rh", "2g", 0, 0, 0.254], ["Co", "1c", 0.5, 0.5, 0], ["Ga", "1d", 0.5, 0.5, 0.5]], "relaxed_in": "r²SCAN", "starting_structure": "a calculated one from the Alexandria database"}, "ground_state": {"method": "r²SCAN", "program": "dft", "energy_above_hull_meV_per_atom": 48, "band_gap_eV": 0.0, "magnetic_order": "ferromagnetic"}, "notes_on_the_results": {"notes": ["Neither spin has a gap at the Fermi level in HSE06.", "HSE06's result is from a start with a U on the d or f orbitals (but none in the result), which ends 52 meV per atom below the usual start, with no atom moved.", "The remaining notes are on the crystal's structure and ground state.", "Another structure of this formula, one built by analogy with a form of Rh₂NiGa, in space group Fm-3m, lies 24 meV per atom below the crystal."]}, "run_times": {"this_property": ["HSE06 single point with band energies (4 atoms, 405 k-points, bands at 11 k-points, spin-polarised): 5.4 min on 16 vCPUs (Intel Xeon).", "HSE06 single point (4 atoms, 405 k-points, spin-polarised): 14 s on 16 vCPUs (AMD EPYC).", "HSE06 single point with band energies (4 atoms, 405 k-points, bands at 11 k-points, spin-polarised): 52 s on 16 vCPUs (Intel Xeon).", "Together these used 1.7 vCPU-hours."]}}